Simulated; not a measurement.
{"fragment": "SiCl2F", "formula": "SiCl2F", "face": "CoSi(100)", "about": "Part of a network of reactions for the thermal atomic layer deposition of CoSi on itself. The slab was cut from the crystal at rev-vdW-DF2's lattice (a = 4.419 Å), and is 7.5 Å thick, with its lowest 50% of atoms held and Co and Si outermost. In rev-vdW-DF2 it had the lowest surface energy, by only 1 to 3%, of 29 endings of 6 low-index faces that aren't polar, each in its smallest cell, at chemical potentials midway between those of the film's equilibria with its two neighbouring solids. In rev-vdW-DF2's tests of this slab with Cl, CO and an adatom, a finer k-mesh than the energies' moved an energy of adsorption by up to 0.008 eV (0.5%), a wider cell (where the site was the same) by 0.005 eV (0.3%), and more held layers by 0.01 eV (0.7%), where the percentages are of those energies' mean size. The clean slab has no moment in rev-vdW-DF2, but r²SCAN+rVV10 has a magnetic state that is 20 meV an atom lower, which isn't used.", "method": "Plane-wave PAW DFT. rev-vdW-DF2 made the structures and vibrations, from starts that learned potentials proposed, and r²SCAN+rVV10, optB88-vdW and RPBE are single points on those structures. optB88-vdW is close kin to rev-vdW-DF2, so their agreement shows little, and RPBE has no dispersion, so it binds large fragments too weakly. A star marks what is adsorbed. Each fragment is alone in its cell on a clean face, where a film that grows is crowded and rough. Energies are electronic, with no zero-point energy unless they say so. The slab is Co48Si48, with its lowest 48 atoms held, in a cell of 1.17 nm² by 25 Å, with a dipole correction. Its k-mesh is 2×2 shifted for structures and 3×3 for energies, which are extrapolated from a Gaussian smearing of 0.2 eV. Each energy had a search for lower electronic states. rev-vdW-DF2's also tested for a magnet, and the other methods have spin only where it found one. Free molecules and solids were relaxed in rev-vdW-DF2 too, in cells and meshes of their own, and each method has one cutoff for them and the slab. Atoms count as bonded within 1.22 times the sum of their covalent radii plus 0.1 Å, and hollows of different stacking aren't told apart. Wavenumbers are with the slab held still, so by the reduced mass the stretch of a bond to one of its atoms is too low, by up to about half where that atom is much the lighter.", "search": "The learned potential PET-MAD relaxed 112 starts, which were made by docking it at random sites. It then tried 64 changes to the lowest. Another learned potential relaxed 144 more starts. DFT relaxed 5 of the proposed structures.", "known_errors": ["Against 9 binding energies of H, O and small molecules on Ru, Rh and Ir, derived from measurements, the mean absolute error was 0.33 eV (29% of the mean size) in rev-vdW-DF2, 0.49 (43%) in r²SCAN+rVV10, 0.33 (29%) in optB88-vdW and 0.29 (25%) in RPBE. In rev-vdW-DF2, all of them were too strong. RPBE's error is mostly that of NH₃ and two alkanes, which it binds too weakly or not at all. In rev-vdW-DF2, 7 differences between them of over 0.2 eV (0.61 on average) were 25% off, and 100% had the right sign. So rev-vdW-DF2 missed our pass mark (0.2 eV and 25%, with differences under 50% off and 85% right in sign). Trends between faces are barely tested. No measured case had a halogen, a precursor or a large ligand, or was on Mo or a compound.", "A random 75 early fragments were searched again, about three times as hard and from another seed. In rev-vdW-DF2 that found a state over 0.1 eV lower (3% of a mean formation energy) in 6 of them, by at most 0.8 eV. The larger ones among them had had about 50 to 65 starts on PET-MAD, where later ones have 112."], "first_starts_that_became_something_else_on_PET-MAD": {"SiClF* + Cl*": 1}, "formation_energy_eV": {"reaction": "HF(g) + SiH4(g) + 2 HCl(g) → SiCl2F* + 3.5 H2(g)", "rev-vdW-DF2": -4.22, "r²SCAN+rVV10": -4.44, "optB88-vdW": -4.33, "RPBE": -3.1, "range": "1.34 eV, 33% of their mean size (0.22 eV without RPBE)", "signs": "agree"}, "in_rev-vdW-DF2": {"bonded": "Si to 1 Co; Cl to 1 Co", "bonds_to_the_slab_Å": {"Si2–Co(s)": [2.22], "Cl4–Co(s)": [2.38]}, "own_bonds_Å": {"F1–Si2": 1.61, "Si2–Cl3": 2.1, "Si2–Cl4": 2.27}, "bader_charge_e": -0.25, "bader_charges_e": {"F1": -0.85, "Si2": 1.97, "Cl3": -0.72, "Cl4": -0.65}, "work_function_eV": {"clean": 4.79, "with_it": 5.42}, "d_band_centre_of_the_bonded_atoms_when_clean_eV": -1.05, "largest_move_of_a_slab_atom_Å": 0.21, "wavenumbers_cm-1": "25 60 77 112 155 173 185 225 275 327 481 823", "poses_and_their_eV_above_it_on_the_structures_mesh": [["Si to 1 Co; Cl to 1 Co", 0.0], ["Si to 1 Co; Cl to 1 Co", 0.02], ["Si to 1 Co; Cl to 1 Si", 0.05], ["Si to 1 Co; Cl to 1 Si", 0.08], ["Si to 1 Co and 2 Si; Cl to 1 Co (×2)", 0.27]], "structure_Å": "F1 0.00 0.00 3.19; Si2 -1.01 0.60 2.09; Cl3 -2.10 2.02 3.19; Cl4 -2.54 -1.08 2.20; Co(s) -0.32 1.18 0.07; Co(s) -3.31 -1.78 0.05"}, "run_times": ["a search for a fragment's poses with the learned potential PET-MAD (100 atoms): 515 s on 16 vCPUs (AMD EPYC).", "relaxations with a learned potential, and not DFT (100 atoms): 24 s on one shared H100.", "rev-vdW-DF2 relaxation of a slab, 6 runs (96 to 100 atoms): 26 to 164 s each on 16 vCPUs (AMD EPYC, Intel Xeon).", "rev-vdW-DF2 single point on a slab, with a search for lower electronic states, 3 runs (96 to 100 atoms): 18 to 430 s each on 16 vCPUs (AMD EPYC).", "r²SCAN+rVV10 single point on a slab, with a search for lower electronic states, 2 runs (96 to 100 atoms): 173 to 191 s each on 16 vCPUs (AMD EPYC).", "optB88-vdW single point on a slab, with a search for lower electronic states, 2 runs (96 to 100 atoms): 42 to 80 s each on 16 vCPUs (AMD EPYC).", "RPBE single point on a slab, with a search for lower electronic states, 2 runs (96 to 100 atoms): 36 to 73 s each on 16 vCPUs (AMD EPYC).", "rev-vdW-DF2 force constants of an adsorbate by finite differences in the DFT code (100 atoms): 397 s on 16 vCPUs (AMD EPYC)."]}